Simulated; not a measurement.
{"molecule": "GeF4(OH2)", "what": "The cross section and rate for the ionisation of aquatetrafluorogermanium by electrons, with its polarisability, in the gas", "formula": "H2F4GeO", "ligands": {"OH2": "aqua"}, "about": "Each species is calculated as one molecule in vacuum, in its lowest form found. Molecules are chosen to fill series, and some have never been made.", "series": ["The ions of MF4(OH2), in the gas", "The ions of GeF4L (L neutral), in the gas"], "method": {"structure": "The lowest form found of the neutral, a singlet, from starts that the learned potential OrbMol-v2 proposed. It was relaxed in ωB97X-D3(BJ), in PySCF.", "cross_section": "The binary-encounter-Bethe (BEB) model of Kim and Rudd (Phys. Rev. A 50, 3954), a formula with no fitted constant, on the binding and kinetic energies of Hartree–Fock orbitals from PySCF 2.15.1. Those are in def2-TZVP. The level with the largest share (84%) of the orbital that ωB97X-D3(BJ)'s ion lacks is moved to ωB97M-V's vertical ionisation energy, as is any that lies above that, and the others keep Hartree–Fock's energies, which are often too deep. The rates depend strongly on those levels, so they're rougher than the peak. It's the total over all the ions that a collision gives, but leaves out excitation followed by autoionisation. Orbitals of like energies are listed together. Atoms beyond Ne have that basis uncontracted, and SBKJC core potentials, after Huo and Kim (Chem. Phys. Lett. 319, 576). Ionisation from those cores is left out.", "on_G₀W₀'s_levels": "The same sum, on ωB97X-D3(BJ)'s orbitals in that basis, with their binding energies from PySCF's G₀W₀ (density-fitted, by analytic continuation), and with no level moved. Each estimates a band of the photoelectron spectrum, without spin–orbit coupling, though beyond about 20 eV a real band often breaks up into satellites. Levels that DFT puts deeper than 40 eV only keep DFT's energies, and are marked so. A level's make-up is Löwdin's, in the free atoms' orbitals.", "dipole_and_polarisability": "ωB97M-V without its VV10 term, in PySCF, with all electrons in x2c-TZVPPall and diffuse functions. The polarisability is the electronic part alone, from the dipole in small static fields."}, "checks_against_measurements": ["On 13 measured peak cross sections of main-group molecules (etchants, CO2 and halides of Si, Ga, Ge and Sn), BEB on Hartree–Fock's levels is off by a mean of 1.54 Å² (20.6%), and it misses the limits that were set beforehand (20% in values, 50% in their differences, and 85% of those with the right sign). Its mean signed error is -9.8%, and its largest is 3.71 Å². Its differences between related molecules are 38% off, and 10 of the 11 that are clearly not zero have the right sign. On those 13, BEB on G₀W₀'s levels is off by 22.7%, and misses the limits too. On 7 more (alcohols, oxides of nitrogen and C2H2), which are too few to judge, the two are off by 12.5% and 20.6%, or 16.1% and 19.5% with a rough value for SiMe4.", "The rates, and the cross sections away from the peak, aren't checked.", "On 240 measured photoelectron bands up to 20 eV, of 50 small closed-shell molecules with no metal (matched in order), G₀W₀ is off by a mean of 0.24 eV (1.6%) and at most 1.0 eV, which passes the limit of 3% that was set beforehand. On 58 measured first bands of closed shells, many with heavy atoms, G₀W₀ is off by a mean of 0.15 eV (1.3%) and at most 0.5 eV, which passes the limit of 3% that was set beforehand. Radicals' aren't checked.", "On 16 measured polarisabilities (of hydrides, halides, three metallocenes and OsO4), ωB97M-V is off by a mean of 0.31 Å³ (3.6%), which passes the limit of 6% that was set beforehand, as do its trends. It had no case like this one, so this counts as unchecked."], "vertical_ionisation_energy_eV": {"ωB97M-V": 13.94, "PBE0-D3(BJ)": 13.44, "r²SCAN-D4": 12.82, "B2GP-PLYP-D3(BJ)": 14.2, "CCSD(T)": 14.25}, "Hartree–Fock_orbitals_[binding_eV,kinetic_eV,electrons]": [[16.1, 69.9, 2, "moved to the ionisation energy"], [17.1, 86.7, 4], [17.4, 85.0, 2], [17.6, 75.1, 2], [18.0, 84.0, 6], [18.4, 82.0, 2], [18.7, 73.8, 2], [19.6, 73.4, 4], [20.0, 65.5, 2], [22.0, 49.8, 2], [22.6, 60.8, 2], [39.2, 72.2, 2], [42.7, 104.9, 4], [43.5, 101.1, 4], [561.9, 794.4, 2], [715.7, 1013.4, 8]], "BEB_cross_section_Å²": {"15 eV": 0.0382, "20 eV": 0.609, "30 eV": 3.12, "50 eV": 6.04, "70 eV": 7.36, "100 eV": 8.02, "200 eV": 7.46, "500 eV": 4.96, "1000 eV": 3.17}, "its_peak": {"eV": 116, "Å²": 8.08}, "BEB_rate_coefficient_for_Maxwellian_electrons_m³_per_s": {"kT = 2 eV": {"value": 1.1e-17, "with_the_methods'_highest_and_lowest_ionisation_energies": [1e-17, 1.7e-17]}, "kT = 3 eV": {"value": 2.3e-16, "with_the_methods'_highest_and_lowest_ionisation_energies": [2.2e-16, 2.8e-16]}, "kT = 5 eV": {"value": 3.1e-15, "with_the_methods'_highest_and_lowest_ionisation_energies": [3.1e-15, 3.4e-15]}, "kT = 10 eV": {"value": 2.9e-14, "with_the_methods'_highest_and_lowest_ionisation_energies": [2.9e-14, 3e-14]}}, "on_G₀W₀'s_levels": {"G₀W₀_levels_[binding_eV,kinetic_eV,electrons,make-up]": [[14.4, 76.0, 2, "65% O 2p, 34% F 2p"], [14.9, 87.8, 4, "96% F 2p"], [15.5, 86.2, 4, "94% F 2p"], [16.0, 83.1, 8, "94% F 2p"], [16.7, 70.2, 2, "51% F 2p, 40% O 2p"], [17.7, 74.2, 4, "86% F 2p"], [18.1, 62.1, 2, "47% F 2p, 35% O 2p"], [20.7, 60.3, 2, "60% F 2p, 21% Ge 4s"], [21.1, 50.5, 2, "69% O 2p, 27% H 1s"], [34.6, 73.5, 2, "69% O 2s, 24% H 1s"], [36.7, 105.6, 4, "88% F 2s"], [37.5, 100.4, 4, "86% F 2s"], [525.3, 793.8, 2, "100% O 1s", "DFT's"], [673.8, 1012.9, 8, "100% F 1s", "DFT's"]], "BEB_cross_section_Å²": {"15 eV": 0.0236, "20 eV": 1.3, "30 eV": 4.27, "50 eV": 7.52, "70 eV": 8.89, "100 eV": 9.5, "200 eV": 8.65, "500 eV": 5.68, "1000 eV": 3.6}, "its_peak": {"eV": 110, "Å²": 9.53}, "BEB_rate_coefficient_for_Maxwellian_electrons_m³_per_s": {"kT = 2 eV": 2.3e-17, "kT = 3 eV": 4.1e-16, "kT = 5 eV": 4.9e-15, "kT = 10 eV": 4e-14}, "agreement": "Its first level, at 14.38 eV, is 3% above ωB97M-V's vertical ionisation energy. Its peak is 18% above that on Hartree–Fock's levels, and its rate at kT = 3 eV is 82% above theirs."}, "in_ωB97M-V": {"dipole_moment_D": 4.56, "mean_polarisability_Å³": 5.44}, "atoms_in_ωB97X-D3(BJ)_Å": "Ge 0.000 0.000 0.000; F 1.571 0.542 -0.375; F -0.337 -1.655 -0.318; F -1.279 1.127 -0.223; F 0.058 -0.040 1.715; O -0.191 0.013 -2.241; H -0.420 -0.873 -2.543; H -0.912 0.602 -2.493", "run_times": ["ωB97X-D3(BJ) relaxations of a neutral species, with its vibrations, and its single points in four functionals and with spin–orbit coupling, and its ions at that structure, its Hartree–Fock orbitals and its dipole in small fields, in PySCF (8 atoms): 547 s on 4 vCPUs (AMD EPYC).", "ωB97X-D3(BJ) single points of a neutral and its cation, with the neutral's Hartree–Fock orbitals and G0W0 levels, in PySCF (8 atoms): 73 s on 4 vCPUs (Intel Xeon)."]}